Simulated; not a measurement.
{"formula": "MgCO3", "space_group": "R-3c", "property": "relaxed structure and ground state", "method": {"name": "r²SCAN+D3", "program": "dft", "in_general": "The crystal is relaxed with density functional theory in a plane-wave PAW code, using r²SCAN+D3, with spin. That is r²SCAN, a meta-GGA functional, with the D3(BJ) correction for dispersion forces. DFT starts from a learned potential's guess (PET-MAD or PET-OMat) where that lies near the starting structure, and from the starting structure too where the guess goes far. A few collinear magnetic orders are tried wherever a moment survives, and the relaxation keeps the starting symmetry unless such an order lowers it. All this is at 0 K, for perfectly ordered crystals, without zero-point energy, spin–orbit coupling or a Hubbard U. D3 adds an attraction between pairs of atoms, whose strength goes by their elements and their numbers of neighbours. It is used with Becke–Johnson damping and without its three-body term. D4 has one, but its pair terms differ too, since they depend on charges and have other fitted numbers. In the binding between layers, chains or molecules, that difference outweighed the triples in about half of 38 crystals that we compared. For some elements the pairs' strength can change abruptly with the number of neighbours, which put steps of up to 75 meV per atom in the energies of their measured crystals as we scaled the cells. Such steps turned up with Cr, Mn, Fe, Co, Ni, Ge, Mo, Tc, Ru, Pd, In, Sn, W, Re, Tl and Pb, though seldom with some of them."}, "structure": {"cell": {"a": 4.625, "c": 14.864}, "sites": [["Mg", "6b", 0, 0, 0], ["C", "6a", 0, 0, 0.25], ["O", "18e", 0.2775, 0, 0.25]], "relaxed_in": "r²SCAN+D3", "starting_structure": "a measured one from the Crystallography Open Database", "before_relaxation": {"space_group": "R-3c", "cell": {"a": 4.635, "c": 15.019}, "sites": [["Mg", "6b", 0, 0, 0], ["C", "6a", 0, 0, 0.25], ["O", "18e", 0.2778, 0, 0.25]]}}, "values": {"volume_Å3_per_atom": 9.18, "density_g_per_cm3": 3.05, "formation_energy_eV_per_atom": -2.239, "band_gap_eV": 5.84, "least_direct_gap_eV": 6.42, "magnetic_order": "none"}, "measured": ["Measured at 297 K: a = 4.635 Å and c = 15.019 Å (Markgraf and Reeder, American Mineralogist 70, 590, 1985; COD 9000971). The relaxed volume is 1.5% smaller. In the measured cell, the relaxed fractional coordinates put every atom within 0.01 Å of its measured place."], "notes_on_the_results": {"notes": ["Relaxed MgCO₃: space group R-3c, 10 atoms in the primitive cell, 9.18 Å³ per atom, 3.05 g/cm³", "Neighbours: Mg has 6 O at 2.09 Å [MgO₆ octahedron]. C has 3 O at 1.28 Å. O has 1 C at 1.28 Å and 2 Mg at 2.09 Å. The shortest Mg–Mg distance is 3.64 Å.", "Formation energy: −2.239 eV per atom, from hcp Mg (space group P6_3/mmc), graphite (space group P6_3/mmc) and O₂ molecules.", "Magnetism: no moments survive from a start with parallel spins.", "Band gap (r²SCAN+D3): 5.84 eV, indirect, from a point near k = (0.31, 0.31, 0) to a point near k = (0, 0, 1). The least direct gap is 6.42 eV, at a point near k = (0.02, 0, 0.56). Here k is in the reciprocal axes of the conventional cell."]}, "run_times": {"this_calculation": ["r²SCAN+D3 single point, 2 runs (10 atoms): 6 s (448 k-points) and 25 s (100 k-points, spin-polarised) on 4 vCPUs (Intel Xeon).", "r²SCAN+D3 relaxation (10 atoms, 100 k-points, 4 steps): 10 s on 4 vCPUs (Intel Xeon).", "r²SCAN+D3 single point with band energies, 3 runs (10 atoms, 100 k-points): from 7 s (bands at 92 k-points) to 8 s (bands at 29 k-points) on 4 vCPUs (Intel Xeon), summing to 22 s.", "s-dftd3, D3 dispersion energies at several volumes (10 atoms): 1 s on 4 vCPUs (AMD EPYC).", "Together these used 4.3 vCPU-minutes."]}}